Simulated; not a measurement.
{"title": "A matched pair for the selective deposition of Ru: Ru(PhEt)(Et-chd), with EtOH as the inhibitor, on TiN(100) and on SiO₂", "precursor": "Ru(PhEt)(Et-chd) [(1-ethyl-1,4-cyclohexadiene)(ethylbenzene)ruthenium]", "inhibitor": "EtOH [ethanol]", "co-reactant": "H₂ [hydrogen]", "series": ["Selective deposition: each precursor, after EtOH [ethanol], on two surfaces. The first is bare TiN(100), and the second is amorphous SiO₂ with 4.1 OH per nm²", "Selective deposition: Ru(PhEt)(Et-chd) [(1-ethyl-1,4-cyclohexadiene)(ethylbenzene)ruthenium], after each inhibitor, on two surfaces. The first is bare TiN(100), and the second is amorphous SiO₂ with 4.1 OH per nm²"], "method": "Plane-wave PAW DFT, on periodic slabs. Learned potentials quenched any glass and proposed the poses and paths, and r²SCAN+rVV10 refined the lowest, so it gives the structures, bond lengths and charges. The other functionals' energies are single points on those structures, with hybrids only where the slab has a gap. A lower pose or path may exist, and only a few sorts of first reaction were searched. On a layer those were up to three sorts at what is left of the surface, and one attack on the inhibitor.", "known_errors": "Such calculations failed our test of whether they predict a measured selectivity. A kinetic rule, which we fixed beforehand, turned their energies into a call of growth on one surface, on the other, or with no selectivity. It was right for 22 of 50 published cases (44%), where always saying “no selectivity” is right for 25. Of the 25 selective cases it got 6 and had 3 backwards, and it called 9 of the other 25 selective. Where all the functionals agreed it was right for 19 of 38. On 24 further cases it got 11, as does that same guess. This tests the slabs, the energies and that rule together, and says nothing of any one energy's accuracy. The simpler comparisons of rates that are given here weren't tested themselves, and neither they nor the methods' agreement should be read as a forecast of whether or where a film grows. Each surface is one small, ideal patch, which is taken to stay as it is. A rate is that of the most reactive site that was found, however scarce, so a face with few such sites can seem as reactive as one with many. Steps, grain boundaries, dirt, later reactions, the precursor's decomposition in the gas and the growth of nuclei are left out, so a ratio of first steps' rates isn't a film's selectivity. This method's transition states missed our check against measurements: r²SCAN+rVV10 put 18 of 19, mostly of small molecules on silicon and metals, lower against the gas than experiments do, and was off by 0.38 eV on average (76% of their mean size, or 3.7 decades in a rate at 250 °C), and rev-vdW-DF2 by 0.30 eV (59%). A second check judged r²SCAN+rVV10's mean errors by pass marks that we fixed beforehand. Its measurements are mostly of small molecules, and its desorptions mostly of weakly bound ones, near 200 K. The 55 free-energy barriers to desorption from metals were 22% off, mostly too high, which passes, but is no better than guessing one value for all (rev-vdW-DF2 was 30% off, mostly too low, and misses). Without Au and Ag r²SCAN+rVV10's error is 32%, which would miss. The 31 on bare oxides and graphite were 18% off, which passes (rev-vdW-DF2 was 29% off, and misses). The 20 prefactors of desorption were 1.5 decades off, mostly too high, which only just passes, but is no better than guessing one value for all. The 16 free-energy barriers to a first reaction on metals were 26% off, mostly too low, which misses (rev-vdW-DF2 was 26% off, mostly too low, and misses). The 14 free-energy barriers to a layer's decomposition on metals were 51% off, mostly too high, which misses, and is no better than guessing one value for all (rev-vdW-DF2 was 50% off, and misses). The worst was four times too high, in a perfect layer that left its fragments no free site, and 3 more layers gave no value. The 10 chances that a precursor reacts at a collision were 4.2 decades off, too high in 8, which misses, and is no better than guessing one value for all (rev-vdW-DF2 was 4.0 decades off, too high in 8, and misses). About half of those references are our estimates from the dose that saturates a face, whereas the calculation is for its best site. The 12 chances that H₂ or CH₄ reacts at a collision with a metal were 1.6 decades off, too high in 12, which passes (rev-vdW-DF2 was 1.0 decades off, too high in 10, and passes). The 43 full layers' densities were 27% off, which misses. On metals the outcome was right for 42 of 43 molecules that react on heating, and 18 of 27 that leave whole, which misses. Another 5 of its slowest cases hadn't ended. No rate was checked for a precursor of Mo, Ru or Hf, on a native oxide, or for any precursor on a layer. The SiO₂ slab isn't in its lowest form. The values here count from the slab as it was prepared, unless they say otherwise.", "definitions": "Energies are electronic ones, in eV, with no zero-point term. A binding energy, a top and a reaction energy count from the surface and the molecule apart, and are negative where they lie lower. A reaction's top is its highest saddle, or what stands in for one, and its products may lie higher still. Its barrier is that top above the whole molecule's bound state, as it's given. No barrier was searched between that state and the gas or a path's start, so the desorption barrier is taken as the binding's size. A reaction's values are those of the site where its path was followed, and its product may lie lower at another. A table of the fastest reaction's rates takes each method's own fastest at each temperature. But on a layer each reaction's way in from the gas was followed too, and gives the top where it's the harder step. A layer's loss counts from the intact layer, with any co-reactant apart. It's that of one of the better-held molecules, so a weaker one may go sooner, and the last ones later. A method that has no value for it is given r²SCAN+rVV10's in the fates. Those and the uptakes are a freshly dosed layer's, before any co-reactant. A star marks what is bound to the surface, and ·H a molecule or ligand that has taken up a hydrogen.", "rates": {"about": "Rates are by transition-state theory, from each named method's energies on r²SCAN+rVV10's structures, with a value for each temperature. The spread is the range of the methods' logarithms. rev-vdW-DF2 and optB88-vdW are close kin, so their agreement shows little. Gases are ideal, with their translation, rigid rotation, symmetry number and spin. Calculated vibrations are r²SCAN+rVV10's harmonic ones, of the whole molecule and of the surface's light atoms that it engages. A small imaginary one counts as real, and any under 50 cm⁻¹ is raised to that. Estimated vibrations come from a rule of ours, which turns a gas's rigid motions into soft vibrations and is fitted to calculated ones, so their prefactors are only typical ones. On 919 calculated states, most of them outside that fit, it misses the free energy's thermal part by 12% on average (about 13-fold in a rate at 280 °C), and by far more with bulky ligands, so it's shifted to match a like calculated state where there is one. For a bulky precursor that is bonded or reacting on an insulator's layer, that shift instead comes from fits of ours to how tightly its structure is held, made on about 4,000 calculated states. With each face left out in turn, they miss those states' thermal part by 5% on average (about threefold in a rate at 250 °C). They're less sure in the most crowded states, and at a top that is no saddle. On a conductor's layer the same fits are used, and are less sure, since they were made on insulators. They're corrected there by half of their mean miss on the clean face, for that precursor or else for others. Every site is taken to cover 0.2 nm², to match the calculated one, to ignore its neighbours and to trap each molecule that strikes it while it's empty. Desorption follows from that by detailed balance. “At once” marks a constant over kT/h, about 10¹³ s⁻¹, where this theory fails and no spread is given. A reaction's rate is how fast an unreacted site is converted for good, if that were its only reaction. A product can fall back until its by-product leaves, or until a further step uses it up, which is assumed to take a second. Only the time that a site spends unreacted is counted, so a rate can exceed that step's. A layer's group that leaves as a molecule counts as lost only once it's in the gas. An H atom that splits off an arriving molecule on a metal is assumed not to return. The rate includes the wait for a molecule, so it can't exceed the collisions, and methods that all reach that limit may still differ on the barrier. Tunnelling, other conformers and a weakly bound molecule's free gliding are left out, so the spread isn't the whole error. These are single steps on an ideal face, and not rates of growth.", "celsius": [150, 250, 350], "pressures_Pa": {"precursor": 10, "inhibitor": 100, "co-reactant": 100}}, "surfaces": {"TiN(100)": {"is": "bare TiN(100)", "work_function_eV": {"r²SCAN+rVV10": 2.79}}, "SiO₂": {"is": "amorphous SiO₂ with 4.1 OH per nm²", "note": "This is one patch of 1.5 nm² of one glass, whose sites differ from each other and from other patches'. It has strained small rings, and hollows about 5 Å deep.", "its_form_here": "These are the values of another form of the surface, 0.02 eV below the prepared one in r²SCAN+rVV10, to which it relaxed once a molecule was taken off.", "slab's_band_edges_from_the_vacuum_eV": {"r²SCAN+rVV10": {"highest_filled": -7.92, "lowest_empty": -1.73}, "HSE06-D3(BJ)": {"highest_filled": -8.86, "lowest_empty": -1.54}}}}, "precursor_on_the_clean_surfaces": {"TiN(100)": {"cell": "1.16 nm², 104 atoms before the gas, 3×3 k-points and 510 eV", "doubts": ["Some of these results are doubtful; see the notes after them."], "whole_molecule": {"shortest_distances_Å": {"its H to the face's Ti": 2.38}, "its_most_stretched_bond": "Ru–C, by 4%", "bader_charge_of_the_bound_molecule_e": -0.11, "binding_energy_eV": {"r²SCAN+rVV10": -1.24, "rev-vdW-DF2": -1.01, "optB88-vdW": -1.31, "spread": "0.30 eV (24%)"}, "vibrations": "calculated", "desorption": {"log10_prefactor_per_second_at_250_C": 18.2, "log10_rate_constant_per_second": {"r²SCAN+rVV10": [4.2, 6.9, 8.7], "rev-vdW-DF2": [7.0, 9.2, 10.6], "optB88-vdW": [3.4, 6.2, 8.1], "spread": [3.6, 3.0, 2.5]}}}, "fastest_reaction_by_r²SCAN+rVV10_at_250_C": {"equation": "Ru(PhEt)(Et-chd) → Ru(PhEt)* + Et-chd*", "doubts": ["Some of these results are doubtful; see the notes after them."], "sort": "scission of its Ru–Et-chd bond", "lengths_at_its_top_Å": {"Ru–C, parting": 2.12}, "bader_charge_of_the_gas's_atoms_at_its_end_e": -0.46, "reaction_energy_eV": {"r²SCAN+rVV10": -2.43, "rev-vdW-DF2": -2.07, "optB88-vdW": -2.49, "spread": "0.42 eV (17%)"}, "vibrations": "calculated", "log10_prefactor_per_second_at_250_C": 13.0, "notes_on_the_results": {"doubts": ["Another proposed path, which might be lower, came to nothing in DFT.", "Its saddle is very loose, or another motion's.", "On its path the molecule comes near its periodic image, so the values include that contact.", "Its reaction energy is that of a lower form of the product, to which no way was calculated."]}}, "other_reactions": [{"equation": "Ru(PhEt)(Et-chd) → Ru(Et-chd)* + PhEt*", "notes_on_the_results": {"doubts": ["No path was found."]}}], "notes_on_the_results": {"doubts": ["The bound molecule comes within 2.4 Å of its periodic image, so its energy includes that contact.", "The lowest pose, at -1.90 eV in r²SCAN+rVV10, has one of the molecule's own bonds open. It isn't taken as the bound molecule, as a reaction's path opens such a bond on its way. That can be easy, and a molecule that settles in that pose is held more firmly, and may face higher barriers, than is given.", "No result was reached for scission of its Ru–PhEt bond, which might be fast."]}}}, "inhibitor_on_the_clean_surfaces": {"TiN(100)": {"cell": "1.16 nm², 104 atoms before the gas, 3×3 k-points and 540 eV", "whole_molecule": {"shortest_distances_Å": {"its O to the face's Ti": 2.28, "its H to the face's N": 2.18}, "bader_charge_of_the_bound_molecule_e": -0.03, "binding_energy_eV": {"r²SCAN+rVV10": -0.9, "rev-vdW-DF2": -0.77, "optB88-vdW": -0.86, "spread": "0.13 eV (14%)"}, "vibrations": "calculated", "desorption": {"log10_prefactor_per_second_at_250_C": 16.7, "log10_rate_constant_per_second": {"r²SCAN+rVV10": [7.2, 9.0, 10.2], "rev-vdW-DF2": [8.7, 10.2, 11.2], "optB88-vdW": [7.6, 9.4, 10.5], "spread": [1.5, 1.2, 1.0]}}}, "fastest_reaction_by_r²SCAN+rVV10_at_250_C": {"equation": "EtOH → OEt* + H*, by O–H scission, with the H going to the face's N", "doubts": ["Some of these results are doubtful; see the notes after them."], "sort": "scission of its O–H bond at the face's N", "lengths_at_its_top_Å": {"O–H, parting": 1.27, "H–N, forming": 1.26}, "bader_charge_of_the_gas's_atoms_at_its_end_e": -0.27, "vibrations": "calculated", "log10_prefactor_per_second_at_250_C": 12.6, "notes_on_the_results": {"doubts": ["By r²SCAN+rVV10 at 250 °C its H could return within a second, so its rate holds only if that H is carried off."]}}, "other_reactions": [{"equation": "EtOH → C₂H₅O* + H*, by C–H scission, with the H going to the face's N", "notes_on_the_results": {"doubts": ["At 250 °C its product mostly falls back."]}}, {"equation": "EtOH → C₂H₅O* + H*, by C–H scission, on the face's metal atoms"}]}, "SiO₂": {"cell": "1.45 nm², 101 atoms before the gas, 1×1 k-points and 540 eV", "whole_molecule": {"shortest_distances_Å": {"its O to the face's H": 1.59, "its H to the face's O": 1.91}, "bader_charge_of_the_bound_molecule_e": 0.04, "binding_energy_eV": {"r²SCAN+rVV10": -1.0, "rev-vdW-DF2": -0.98, "optB88-vdW": -1.11, "HSE06-D3(BJ)": -1.01, "ωB97M-V": -0.96, "spread": "0.15 eV (15%)"}, "vibrations": "calculated", "desorption": {"log10_prefactor_per_second_at_250_C": 17.0, "log10_rate_constant_per_second": {"r²SCAN+rVV10": [6.3, 8.3, 9.7], "rev-vdW-DF2": [6.5, 8.5, 9.9], "optB88-vdW": [5.0, 7.3, 8.8], "HSE06-D3(BJ)": [6.1, 8.2, 9.6], "ωB97M-V": [6.7, 8.7, 10.0], "spread": [1.7, 1.4, 1.2]}}}, "fastest_reaction_by_r²SCAN+rVV10_at_250_C": {"equation": "OH* + EtOH → OEt* + H₂O", "doubts": ["Some of these results are doubtful; see the notes after them."], "sort": "condensation of its O–H with the face's O–H group", "lengths_at_its_top_Å": {"O–H, parting": 1.16, "Si–O, forming": 1.79, "H–O, forming": 1.18}, "reaction_energy_with_the_by_product_in_the_gas_eV": {"r²SCAN+rVV10": -0.16, "rev-vdW-DF2": -0.16, "optB88-vdW": -0.21, "HSE06-D3(BJ)": -0.16, "ωB97M-V": -0.19, "spread": "0.05 eV (31%)"}, "desorption_barrier_of_the_by_product_eV": "The products lie under 0.1 eV higher apart than where the path ended, which may be a strained state.", "vibrations": "calculated", "log10_prefactor_per_second_at_250_C": 11.5, "notes_on_the_results": {"doubts": ["A stretch of its way has no located saddle, and a higher one may lie there.", "One of its bonds parts where no saddle was located, so its saddle is that of another stage."]}}, "other_reactions": [{"equation": "EtOH → OEt* + H*, by O–H scission, opening one of the face's Si–O bonds", "notes_on_the_results": {"doubts": ["At 250 °C its product mostly falls back.", "A path with a saddle 0.37 eV lower was passed over, for its poorer product or its other stages."]}}]}}, "inhibitor_layers": {"TiN(100)": {"form": "a layer of C₂H₅O from EtOH, held by O–Ti bonds (EtOH → C₂H₅O* + ½ H₂)", "molecules_in_the_cell": 12, "molecules_per_nm2": 6.7, "bonds_to_the_face": {"O–Ti": {"for_each_molecule": 1.0, "mean_Å": 1.82}}, "share_of_the_face_hidden_from_above": 0.98, "widest_opening_from_above_Å": 0.5, "widest_opening_with_one_missing_Å": 2.6, "energy_of_adding_the_first_eV": {"r²SCAN+rVV10": -1.43, "rev-vdW-DF2": -1.22, "optB88-vdW": -1.38, "spread": "0.21 eV (15%)"}, "loss_by_heat": {"equation": "C₂H₅O* → C₂H₅* + O*", "doubts": ["Some of these results are doubtful; see the notes after them."], "reaction_energy_eV": {"r²SCAN+rVV10": 0.72, "rev-vdW-DF2": 0.97, "optB88-vdW": 0.84, "spread": "0.25 eV (35%)"}, "vibrations": "calculated and estimated", "log10_rate_of_crossing_its_top_per_molecule_per_second": {"r²SCAN+rVV10": [-9.0, -4.7, -1.7], "rev-vdW-DF2": [-9.2, -4.8, -1.8], "optB88-vdW": [-8.1, -3.9, -1.1], "spread": [1.1, 0.9, 0.7]}, "notes_on_the_results": {"doubts": ["By r²SCAN+rVV10 at 250 °C its product mostly falls back, so its rate of crossing is an upper limit on its decomposing by this path.", "In C₂H₅O* → C₂H₅* + O* nothing was followed to the gas. Its products lie where the path ended, which may be far above their lowest places. So the molecule may decompose nearly as fast as it crosses that top."]}}, "loss_by_H₂": {"equation": "C₂H₅O* + H₂ → EtOH + H*", "note": "In r²SCAN+rVV10 its top is crossed far faster than this, and the rate is set by the escape of what leaves.", "reaction_energy_with_the_by_product_adsorbed_eV": {"r²SCAN+rVV10": 0.4, "rev-vdW-DF2": 0.48, "optB88-vdW": 0.53, "spread": "0.13 eV (32%)"}, "reaction_energy_with_the_by_product_in_the_gas_eV": {"r²SCAN+rVV10": 2.13, "rev-vdW-DF2": 2.01, "optB88-vdW": 2.23, "spread": "0.22 eV (10%)"}, "vibrations": "calculated", "log10_rate_per_molecule_per_second": {"rev-vdW-DF2": [-15.9, -11.3, -8.1], "optB88-vdW": [-18.5, -13.4, -9.9]}}}, "SiO₂": {"form": "a layer of C₂H₅O from EtOH, held by O–Si bonds, in place of some of the face's OH (EtOH + OH* → C₂H₅O* + H₂O)", "molecules_in_the_cell": 5, "molecules_per_nm2": 3.4, "height_Å": 2.1, "bonds_to_the_face": {"O–Si": {"for_each_molecule": 1.0, "mean_Å": 1.61}}, "hydrogen_bonds": {"the face's O–H to its O": {"for_each_molecule": 0.2, "mean_Å": 2.04}}, "share_of_the_face_hidden_from_above": 0.62, "widest_opening_from_above_Å": 4.2, "widest_opening_with_one_missing_Å": 4.8, "face's_protons_left_in_the_cell": {"O–H": 1}, "energy_of_adding_the_first_eV": {"r²SCAN+rVV10": -0.2, "rev-vdW-DF2": -0.21, "optB88-vdW": -0.29, "HSE06-D3(BJ)": -0.23, "ωB97M-V": -0.24, "spread": "0.09 eV (45%)"}, "loss_by_heat": {"equation": "C₂H₅O* + H* → EtOH", "doubts": ["Some of these results are doubtful; see the notes after them."], "reaction_energy_with_the_by_product_in_the_gas_eV": {"r²SCAN+rVV10": 2.22, "rev-vdW-DF2": 2.04, "optB88-vdW": 2.22, "HSE06-D3(BJ)": 2.13, "ωB97M-V": 2.23, "spread": "0.19 eV (9%)"}, "vibrations": "calculated", "log10_rate_per_molecule_per_second": {"r²SCAN+rVV10": [-8.2, -3.4, -0.4], "rev-vdW-DF2": [-6.0, -1.8, 0.8], "optB88-vdW": [-8.2, -3.4, -0.2], "HSE06-D3(BJ)": [-7.1, -2.7, 0.0], "ωB97M-V": [-8.3, -3.6, -0.7], "spread": [2.3, 1.8, 1.5]}, "notes_on_the_results": {"doubts": ["Another proposed path, which might be lower, came to nothing in DFT.", "The step C₂H₅O* + H* → EtOH uses up a cell's 1 remaining acidic H, so by itself it can take at most 1 of its 5 molecules, and only thins the layer."]}}, "loss_by_H₂": {"equation": "C₂H₅O* + H₂ → EtOH + H*", "doubts": ["Some of these results are doubtful; see the notes after them."], "reaction_energy_with_the_by_product_in_the_gas_eV": {"r²SCAN+rVV10": 1.33, "rev-vdW-DF2": 1.22, "optB88-vdW": 1.37, "HSE06-D3(BJ)": 1.21, "ωB97M-V": 1.31, "spread": "0.16 eV (12%)"}, "vibrations": "calculated", "log10_rate_per_molecule_per_second": {"r²SCAN+rVV10": [-22.4, -17.4, -14.0], "rev-vdW-DF2": [-21.8, -16.9, -13.6], "optB88-vdW": [-22.5, -17.4, -14.0], "HSE06-D3(BJ)": [-22.2, -17.2, -13.8], "ωB97M-V": [-23.6, -18.4, -14.8], "spread": [1.8, 1.5, 1.2]}, "notes_on_the_results": {"doubts": ["One of its bonds parts where no saddle was located, so its saddle is that of another stage."]}}, "notes_on_the_results": {"doubts": ["By r²SCAN+rVV10 this form wouldn't be taken up in 100 s at 100 Pa and then stay for a second, between 100 and 300 °C, so the layer may not form."]}}}, "precursor_on_a_full_layer": {"TiN(100)": {"cell": "1.78 nm², with 256 atoms in the slab and its layer, 2×2 k-points and a cutoff of 540 eV", "not_searched": ["The clean face's reaction Ru(PhEt)(Et-chd) → Ru(Et-chd)* + PhEt* wasn't searched here."], "whole_molecule": {"shortest_distances_Å": {"its H to an inhibitor's H": 2.2}, "height_of_its_Ru_above_the_undisturbed_layer's_highest_heavy_atom_Å": 4.2, "bader_charge_of_the_bound_molecule_e": 0.0, "binding_energy_eV": {"r²SCAN+rVV10": -0.63, "rev-vdW-DF2": -0.53, "optB88-vdW": -0.81, "spread": "0.28 eV (44%)"}, "vibrations": "estimated", "desorption": {"log10_rate_constant_per_second": {"r²SCAN+rVV10": [12.9, "at once", "at once"], "rev-vdW-DF2": ["at once", "at once", "at once"], "optB88-vdW": [10.8, 12.4, "at once"]}}}}, "SiO₂": "It wasn't calculated, since this layer isn't shown to stay at any of these temperatures, by any of the methods."}, "precursor_on_a_layer_with_one_molecule_missing": {"TiN(100)": {"cell": "1.78 nm², with 248 atoms in the slab and its layer, 2×2 k-points and a cutoff of 540 eV", "not_searched": ["The clean face's reaction Ru(PhEt)(Et-chd) → Ru(Et-chd)* + PhEt* wasn't searched here."], "whole_molecule": {"shortest_distances_Å": {"its H to an inhibitor's H": 2.11}, "height_of_its_Ru_above_the_undisturbed_layer's_highest_heavy_atom_Å": 2.5, "bader_charge_of_the_bound_molecule_e": 0.02, "binding_energy_eV": {"r²SCAN+rVV10": -0.78, "rev-vdW-DF2": -0.66, "optB88-vdW": -0.97, "spread": "0.31 eV (40%)"}, "vibrations": "estimated", "desorption": {"log10_prefactor_per_second_at_250_C": 19.1, "log10_rate_constant_per_second": {"r²SCAN+rVV10": [11.1, 12.7, "at once"], "rev-vdW-DF2": [12.5, "at once", "at once"], "optB88-vdW": [8.8, 10.8, 12.1], "spread": [3.7, null, null]}}}}, "SiO₂": "It wasn't calculated, since this layer isn't shown to stay at any of these temperatures, by any of the methods."}, "comparison": {"about": "These are calculated steps on ideal slabs, and no forecast of whether or where a film grows, even where the methods agree. A rule that we built on such steps called 22 of 50 published cases of selective deposition rightly (44%), where always saying “no selectivity” gets 25. What follows comes from the same states as the rates above. The precursor's uptake is how often an empty site gains it for at least a second. Where the bound molecule stays that long, every collision is assumed to count, less any that a calculated saddle before that state turns back. Otherwise it's the collisions times the chance of its likeliest reaction that leaves its central atom there. It has a range where a product can fall back or carry that atom off, or where the whole molecule, if it ignored its neighbours, would fill most sites but leaves within a second, as the further step that uses that state up takes a second or no time. Where r²SCAN+rVV10 has a by-product leave within that second, its calculated exit is the further step, and gives no range. By our own criterion the inhibitor stays where a lone molecule takes the layer's form within 100 s at 100 Pa, and then can't return to the gas within a second. A form that loses an H to a metal, or an acidic one to a bare metallic nitride's N or a metal's adsorbed O (whose hop to the metal is assumed), stays instead unless it's over 0.2 eV uphill in free energy, with that H adsorbed or gone as H₂ at 0.1 Pa, and always where we lack the H's energy. The layer is then taken to be complete, unless heat removes one of its molecules, or takes one over the top of a scission on a metal (other than a β hydrogen's), within a second, which may only thin it, and the precursor then has no rate. Nor has it where a form that wouldn't last crosses such a top, or loses one of two fragments other than H, sooner than it returns to the gas. Otherwise, where no form stays the surface is taken to be clean, though a few molecules may still break there, and where only another form does, whose layer wasn't calculated, the precursor has no rate. A layer is full by our own cut-off on what a further molecule gains, and a missing molecule's site is as it was before the inhibitor came. Further bonds, cross-links and reactions of a molecule's leftover ligands are left out, and only a few sorts of loss were searched. A form that has given off a by-product is assumed not to return, though on a hydroxylated oxide it might, by taking a neighbouring OH's proton.", "the_inhibitor's_fate": {"TiN(100)": {"r²SCAN+rVV10": ["stays", "stays", "stays"], "rev-vdW-DF2": ["stays", "stays", "stays"], "optB88-vdW": ["stays", "stays", "stays"]}, "SiO₂": {"r²SCAN+rVV10": ["reacts too slowly to stay", "reacts too slowly to stay", "reacts too slowly to stay"], "rev-vdW-DF2": ["reacts too slowly to stay", "reacts too slowly to stay", "reacts too slowly to stay"], "optB88-vdW": ["reacts too slowly to stay", "reacts too slowly to stay", "reacts too slowly to stay"], "HSE06-D3(BJ)": ["reacts too slowly to stay", "reacts too slowly to stay", "reacts too slowly to stay"], "ωB97M-V": ["reacts too slowly to stay", "reacts too slowly to stay", "reacts too slowly to stay"]}}, "log10_of_the_precursor's_uptake_on_TiN(100)_over_that_on_SiO₂": {"without the inhibitor": {"r²SCAN+rVV10": ["-7.2 to -2.9", "-6.6 to 0.6", "-5.7 to 1.9"], "rev-vdW-DF2": ["-10.2 to -4.1", "-8.2 to -0.4", "-6.7 to 0.4"], "optB88-vdW": ["-4.9 to 0.9", "-5.7 to -1.1", "-5.6 to 0.3"], "spread": [2.5, 1.6]}}, "at_250_C": {"the inhibitor": "By r²SCAN+rVV10, on TiN(100) the inhibitor stays, and on SiO₂ it reacts too slowly to stay. On TiN(100) the layer's form lasts only if the H that it loses is carried off. On SiO₂ the inhibitor would react in about 10^2.5 s, so a longer dose or a slightly lower barrier would leave some of it.", "without the inhibitor": "By r²SCAN+rVV10, on TiN(100) the precursor is taken up by reacting (Ru(PhEt)(Et-chd) → Ru(PhEt)* + Et-chd*), at about 10^-3 s⁻¹. On TiN(100) that reaction may have an easier way than the one that is given, so the rate may be too low. On TiN(100) a reaction whose path wasn't found could be faster. On SiO₂ the precursor is taken up by reacting (O–H* + Ru(PhEt)(Et-chd) → O–Ru(PhEt)(Et-chd·H)*), at very roughly 10^-3 s⁻¹, or at very roughly 10^4 s⁻¹ if that product, which can fall back, is used up at once. On SiO₂ the top is approximate, so the rate is rough. On SiO₂ part of that reaction's way has no calculated top, so the rate may be too high. On SiO₂ that reaction may have an easier way than the one that is given, so the rate may be too low. Its calculated uptake is left undecided between the two by r²SCAN+rVV10 and rev-vdW-DF2, but at least tenfold faster on SiO₂ by optB88-vdW."}}, "run_times": {"about": "Measured hours of all the calculations that this pair draws on, most of which other records share. A card is a GPU.", "programs": ["dft", "dft", "PET-MAD-S 1.6.0", "dft-python", "simple-dftd3 1.7"], "r²SCAN+rVV10": {"core_hours": 2794.93, "card_hours": 2.01}, "rev-vdW-DF2": {"core_hours": 217.62}, "optB88-vdW": {"core_hours": 282.94}, "HSE06-D3(BJ)": {"core_hours": 0.32, "card_hours": 0.24}, "ωB97M-V": {"core_hours": 0.88, "card_hours": 0.57}, "searches, and other runs": {"core_hours": 1111.88, "card_hours": 0.32}}}